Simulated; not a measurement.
{"material": "amorphous Al₅₇Si₂₃Mg₂₀ oxide", "family": "silicate glasses and oxynitrides", "design": {"base": "Al", "second": "Si", "second_percent": 23, "third": "Mg", "third_percent": 20, "fourth": null, "fourth_percent": 0, "nitrogen": 0}, "nominal_atomic_percent": {"Al": 22.66, "Mg": 7.95, "O": 60.24, "Si": 9.15}, "method": "One cell of this glass, which learned potentials quenched from the melt and DFT then relaxed. One cell's values scatter about the glass's. Springs kept the hot anions from pairing. So fast a quench leaves more disorder than a real glass has, and the composition may really crystallise or unmix. VASP then calculated the cells in r²SCAN+rVV10 at one k-point, without spin. A cell counts as relaxed if no force is over 0.15 eV/Å. A learned potential proposes how the ions follow a strain or a field, and directions in which it slides are pinned. That can leave one cell's modulus a fifth too high. The moduli are Voigt's averages, an upper bound. Neighbours are counted within 1.32 times the cation's usual distance to its three nearest anions, and their means are over the cations. The mean bond length averages each kind of bond's median. The formation energy is from the elements' crystals and molecules, whose runs had their own cutoff and k-meshes, with no correction. The electrons' responses are plain r²SCAN's. The spectrum is of independent electrons on a finer mesh, with the empty bands raised by HSE06's shift. Tauc's line is fitted where α is 30,000 to 200,000 per cm, and no gap is given where it ends well below the cells' lowest transitions. The index is at 633 nm, from ε∞ in a finite field, with that spectrum's dispersion.", "check_against_measurements": {"summary": "Against measurements on dense films and bulk glasses of oxides and oxynitrides, this method's mean error, and its root-mean-square error in a change, were: density 1% low and 5% (45 cases); Young's modulus 18% low and 21% (29 cases); index 1% high and 3% (34 cases); dielectric constant κ 3% low and 37% (76 cases); Tauc gap 13% low and 23% (31 cases, and 1 with no value). Over amorphous materials of all sorts, they were 1% high and 2% for 50 bond lengths, and 1% high and 13% for 53 coordination numbers. No formation energy or thermal conductivity was compared.", "properties": {"density": {"bar": "met", "least_change_taken_as_resolved": "12%"}, "Young's modulus": {"bar": "missed, with an error in a change of 21% (23% among films), against a bar of 11% and 64% for predicting no change", "least_change_taken_as_resolved": "26%"}, "refractive index": {"bar": "missed, with an error in a change of 4.1% among films, against a bar of 3.5% and 19% for predicting no change", "least_change_taken_as_resolved": "7%"}, "dielectric constant κ": {"bar": "missed, with an error in a change of 37% (45% among films), against a bar of 15% and 90% for predicting no change", "least_change_taken_as_resolved": "57%"}, "Tauc gap": {"bar": "missed, with an error in a change of 23%, against a bar of 9% and 39% for predicting no change", "least_change_taken_as_resolved": "26%"}, "mean bond length": {"bar": "missed, with an error in a change of 2.7% among films, against a bar of 2% and 22% for predicting no change", "least_change_taken_as_resolved": "4%"}, "mean coordination number": {"bar": "missed, with an error in a change of 13% (15% among films), against a bar of 10% and 69% for predicting no change", "least_change_taken_as_resolved": "17%"}}}, "atoms_in_the_cell": {"Al": 22, "Mg": 8, "O": 59, "Si": 9}, "density_g_per_cm3": 2.915, "youngs_modulus_gpa": 127.739, "mean_coordination": 4.564, "mean_bond_length_angstrom": 1.821, "formation_energy_ev_per_atom": -3.107, "static_dielectric_constant": 7.551, "refractive_index": 1.62, "tauc_gap_ev": 5.782, "bulk_modulus_gpa": 110.129, "shear_modulus_gpa": 48.879, "electronic_dielectric_constant": 2.589, "hse06_gap_between_levels_at_gamma_ev": 5.851, "failures": [], "structure_from_the_learned_potential": {"cubic_cell_side_angstrom": 10.433, "positions_angstrom": {"Al": [[3.197, 0.654, 2.369], [7.778, 9.16, 4.708], [7.533, 1.024, 0.698], [10.115, 9.291, 6.538], [5.525, 3.239, 8.199], [1.213, 6.9, 2.538], [8.539, 3.431, 9.505], [7.939, 7.362, 9.045], [4.927, 6.381, 8.609], [1.163, 3.685, 9.276], [5.7, 6.988, 3.891], [0.489, 1.595, 1.31], [2.572, 6.85, 9.842], [1.077, 2.857, 3.578], [7.26, 8.261, 1.454], [4.656, 1.534, 5.066], [9.545, 9.578, 2.02], [8.445, 0.46, 8.687], [2.762, 5.037, 7.643], [1.196, 9.604, 8.6], [8.111, 4.54, 4.701], [1.623, 9.092, 1.126]], "Mg": [[3.231, 1.359, 10.212], [4.415, 5.75, 1.63], [4.265, 8.391, 1.158], [7.565, 6.809, 6.324], [2.235, 7.378, 6.333], [5.234, 4.314, 5.208], [5.168, 9.257, 6.444], [7.227, 5.376, 1.314]], "O": [[7.91, 7.053, 0.307], [4.108, 0.301, 3.866], [6.536, 6.798, 8.068], [8.804, 4.376, 0.55], [8.735, 8.388, 5.979], [9.969, 10.187, 8.143], [1.685, 8.422, 9.839], [4.535, 4.702, 8.17], [6.277, 6.858, 2.213], [1.862, 6.687, 4.211], [6.795, 1.902, 1.96], [2.108, 3.242, 7.806], [6.576, 0.742, 9.645], [8.847, 1.736, 10.063], [7.945, 1.499, 7.372], [1.997, 5.202, 9.489], [8.998, 5.208, 6.095], [4.561, 8.279, 3.153], [5.767, 2.839, 6.464], [8.547, 4.896, 3.023], [6.66, 5.631, 4.89], [1.079, 5.634, 6.994], [8.234, 0.503, 4.97], [1.385, 2.43, 10.428], [1.781, 1.599, 2.607], [4.244, 2.06, 8.643], [2.201, 4.101, 3.777], [8.198, 9.844, 0.912], [4.298, 5.712, 3.652], [7.631, 9.148, 8.776], [3.405, 5.173, 5.892], [2.236, 0.604, 8.456], [4.988, 9.313, 8.347], [3.266, 1.608, 6.097], [0.446, 5.52, 1.894], [5.976, 0.543, 5.718], [0.423, 10.364, 0.759], [3.272, 6.846, 8.011], [5.038, 2.804, 3.847], [0.22, 10.19, 5.164], [1.11, 8.581, 7.181], [3.499, 8.708, 5.531], [0.24, 8.232, 2.017], [3.181, 10.085, 0.858], [5.907, 8.972, 0.431], [10.323, 3.069, 2.207], [9.955, 4.062, 8.506], [10.416, 2.347, 4.808], [6.93, 3.709, 9.064], [4.197, 1.909, 1.508], [9.713, 0.692, 2.847], [4.395, 6.688, 10.283], [6.324, 8.184, 5.152], [2.582, 7.152, 1.386], [9.248, 6.624, 8.178], [7.694, 2.901, 4.967], [2.258, 9.412, 3.012], [8.141, 8.729, 3.041], [5.593, 4.213, 1.585]], "Si": [[9.674, 4.51, 1.913], [5.427, 2.729, 2.212], [9.971, 5.406, 7.4], [2.945, 1.818, 7.636], [2.855, 5.403, 4.383], [6.131, 9.625, 9.383], [9.788, 0.9, 4.469], [7.19, 1.715, 5.965], [3.507, 9.164, 4.002]]}}, "structure_relaxed_by_dft": {"cubic_cell_side_angstrom": 10.418, "positions_angstrom": {"Al": [[3.199, 0.652, 2.366], [7.747, 9.16, 4.707], [7.54, 1.03, 0.712], [10.098, 9.281, 6.529], [5.515, 3.218, 8.175], [1.208, 6.892, 2.548], [8.525, 3.433, 9.482], [7.932, 7.359, 9.029], [4.926, 6.353, 8.596], [1.16, 3.675, 9.263], [5.692, 6.982, 3.88], [0.484, 1.592, 1.299], [2.57, 6.837, 9.823], [1.085, 2.854, 3.559], [7.25, 8.25, 1.454], [4.659, 1.542, 5.079], [9.535, 9.566, 2.01], [8.43, 0.465, 8.683], [2.758, 5.022, 7.632], [1.182, 9.583, 8.598], [8.099, 4.54, 4.695], [1.626, 9.071, 1.131]], "Mg": [[3.24, 1.341, 10.197], [4.391, 5.728, 1.628], [4.263, 8.37, 1.169], [7.55, 6.807, 6.308], [2.234, 7.369, 6.333], [5.229, 4.307, 5.185], [5.159, 9.232, 6.45], [7.206, 5.379, 1.297]], "O": [[7.903, 7.047, 0.304], [4.102, 0.313, 3.87], [6.525, 6.797, 8.052], [8.777, 4.371, 0.546], [8.712, 8.387, 5.97], [9.95, 10.177, 8.134], [1.675, 8.397, 9.829], [4.527, 4.681, 8.152], [6.261, 6.852, 2.202], [1.856, 6.679, 4.218], [6.8, 1.899, 1.977], [2.102, 3.232, 7.793], [6.577, 0.753, 9.645], [8.845, 1.746, 10.054], [7.928, 1.499, 7.369], [1.993, 5.191, 9.471], [8.987, 5.208, 6.08], [4.558, 8.274, 3.159], [5.724, 2.801, 6.432], [8.525, 4.889, 3.02], [6.649, 5.626, 4.878], [1.086, 5.625, 6.975], [8.233, 0.512, 4.97], [1.392, 2.422, 10.411], [1.781, 1.596, 2.589], [4.238, 2.045, 8.624], [2.207, 4.103, 3.743], [8.194, 9.83, 0.898], [4.298, 5.708, 3.654], [7.611, 9.141, 8.756], [3.403, 5.146, 5.885], [2.222, 0.594, 8.457], [4.962, 9.328, 8.347], [3.247, 1.58, 6.086], [0.434, 5.522, 1.896], [5.981, 0.516, 5.699], [0.426, 10.343, 0.754], [3.276, 6.829, 7.999], [5.027, 2.802, 3.838], [0.228, 10.165, 5.145], [1.102, 8.565, 7.177], [3.496, 8.691, 5.535], [0.237, 8.222, 2.028], [3.184, 10.062, 0.858], [5.897, 8.964, 0.44], [10.307, 3.066, 2.193], [9.939, 4.06, 8.488], [10.415, 2.349, 4.798], [6.921, 3.716, 9.025], [4.202, 1.899, 1.497], [9.698, 0.699, 2.832], [4.395, 6.67, 10.269], [6.306, 8.164, 5.15], [2.579, 7.141, 1.394], [9.24, 6.621, 8.165], [7.673, 2.908, 4.967], [2.258, 9.401, 3.007], [8.118, 8.731, 3.039], [5.585, 4.207, 1.582]], "Si": [[9.65, 4.507, 1.907], [5.424, 2.721, 2.212], [9.962, 5.4, 7.386], [2.931, 1.801, 7.625], [2.854, 5.394, 4.379], [6.116, 9.624, 9.379], [9.787, 0.902, 4.456], [7.191, 1.699, 5.949], [3.503, 9.16, 4.007]]}}, "run_times": ["melt and quench on the learned potential PET-MAD-S 1.6 (with VASP's single points, to correct its pressure), 5 runs (98 to 103 atoms): 4,522 to 5,054 s each on 4 vCPUs (AMD EPYC).", "r²SCAN+rVV10 relaxation in VASP, 6 runs (96 to 103 atoms): 173 to 1,434 s each on 16 vCPUs (AMD EPYC, Intel Xeon).", "r²SCAN response to a field in VASP, 4 runs (98 to 103 atoms): 533 to 1,099 s each on 16 vCPUs (AMD EPYC, Intel Xeon).", "r²SCAN+rVV10 force constants in VASP, 4 runs (98 to 103 atoms): 422 to 681 s each on 16 vCPUs (AMD EPYC).", "r²SCAN+rVV10 elastic constants in VASP, 6 runs (96 to 103 atoms): 522 to 905 s each on 16 vCPUs (AMD EPYC, Intel Xeon).", "HSE06 levels in VASP, 4 runs (98 to 103 atoms): 65 to 115 s each on 16 vCPUs (AMD EPYC).", "r²SCAN optical spectrum in VASP, 4 runs (98 to 103 atoms): 345 to 755 s each on 16 vCPUs (AMD EPYC, Intel Xeon).", "melt and quench on the learned potential PET-MAD-S 1.6 (96 atoms): 3,343 s on 4 vCPUs (Intel Xeon)."]}